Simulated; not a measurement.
{"formula": "CaSc2MoO6", "space_group": "P1", "property": "piezoelectric response", "method": {"name": "r²SCAN+U (U = 2.7 eV on Mo), from the Berry phases and stresses of strained cells, the Born charges and the vibrations at Γ, at 0 K, with those charges from Berry phases, and with the electronic permittivity in HSE06, in its magnetic order", "program": "dft", "known_error": "In our tests of r²SCAN on three crystals like wurtzite, d₃₃ was 2 to 20% from the measured one, and a soft crystal's coefficients, or those whose electrons' and atoms' parts largely cancel, can be much further off; none of those tests was on a magnet."}, "notes": ["Perturbation theory here doesn't take r²SCAN with spin, so the electronic permittivity, on which k² and g rest in part, is HSE06's. In our tests HSE06's electronic permittivity was 5% below the measured one in MnO, and 7 to 25% below PBEsol+U's in four oxides.", "The coefficients are the independent ones of one domain, in Voigt's notation, with x along a and y in the plane of a and b. e is for a held strain, and d for a free crystal. Both change sign in the inverted crystal.", "The remaining notes are on the crystal's structure and ground state.", "The gap in r²SCAN+U may be too narrow, but a U on Mo or W can also open a gap in a crystal that is really a metal.", "r²SCAN+U can choose the wrong magnetic order, or give one to a crystal that really has none."], "values": {"largest_longitudinal_e_C_per_m2": 0.83, "largest_longitudinal_d_pC_per_N": 5.0, "largest_shear_d_pC_per_N": 8.3, "size_of_hydrostatic_d_pC_per_N": 2.4, "largest_longitudinal_g_mV_m_per_N": 38.4, "largest_thickness_coupling_k2_percent": 2.2, "largest_shear_thickness_coupling_k2_percent": 3.0, "largest_clamped_film_e31f_C_per_m2": 0.68, "largest_harvesting_figure_GPa": 3.1, "e_C_per_m2": {"e11": 0.29, "e12": -0.36, "e13": -0.02, "e14": -0.03, "e15": -0.12, "e16": -0.02, "e21": -0.2, "e22": -0.23, "e23": -0.12, "e24": -0.32, "e25": -0.08, "e26": -0.37, "e31": -0.18, "e32": -0.06, "e33": -0.56, "e34": -0.13, "e35": 0.05, "e36": -0.14}, "d_pC_per_N": {"d11": 2.5, "d12": -2.8, "d13": 0.1, "d14": -0.1, "d15": -2.2, "d16": -0.4, "d21": -0.7, "d22": -0.5, "d23": -0.1, "d24": -5.1, "d25": -1.8, "d26": -6.0, "d31": -0.2, "d32": 1.1, "d33": -3.0, "d34": -2.3, "d35": 0.5, "d36": -2.0}}, "structure": {"cell": {"a": 5.402, "b": 5.411, "c": 5.706, "alpha": 90.46, "beta": 117.46, "gamma": 119.41}, "sites": [["Ca", "1a", 0, 0, 0], ["Sc", "1a", 0.5546, 0.2761, 0.827], ["Sc", "1a", 0.5669, 0.7886, 0.3512], ["Mo", "1a", 0.9635, 0.4772, 0.444], ["O", "1a", 0.0735, 0.4322, 0.1578], ["O", "1a", 0.0816, 0.2066, 0.6329], ["O", "1a", 0.4554, 0.8895, 0.6401], ["O", "1a", 0.5085, 0.0829, 0.1515], ["O", "1a", 0.7372, 0.6491, 0.1602], ["O", "1a", 0.7655, 0.5666, 0.6336]], "relaxed_in": "r²SCAN+U (U = 2.7 eV on Mo)", "starting_structure": "a calculated one from the Alexandria database"}, "ground_state": {"method": "r²SCAN+U", "program": "dft", "energy_above_hull_meV_per_atom": 74, "magnetic_order": "antiferromagnetic"}, "notes_on_the_results": {"notes": ["Elastic constants, with the atoms free and no field: C₁₁ = 284, C₁₂ = 149, C₁₃ = 109, C₂₂ = 273, C₂₃ = 110, C₃₃ = 224, C₄₄ = 73.4, C₅₅ = 71.0 and C₆₆ = 73.7 GPa, among others.", "The longitudinal e is largest in size along (x, y, z) = (0.39, 0.74, 0.56), at −0.83 C/m². Of that, −0.02 comes from the electrons with the atoms held, and −0.81 from the atoms' shifts, to which the vibration at 452 cm⁻¹ (85% O and 13% Sc, by kinetic energy) gives −0.77.", "A plate's most nearly longitudinal thickness vibration has a coupling k² of up to 2.2%, with the plate's normal along (x, y, z) = (0.39, 0.69, 0.61). Along it, the static permittivity with the cell held is 14.2, and the stiffness against stretching is 245 GPa. A shear thickness vibration's k² is up to 3.0%, with the normal along (x, y, z) = (0.00, 0.97, 0.26). Its motion is along (x, y, z) = (0.70, −0.16, 0.70), with an e of 0.51 C/m² in size and a stiffness at zero field of 63.0 GPa. The static permittivity along that normal is 15.2.", "In a film that its substrate holds in the plane, the transverse coefficient e₃₁,f, which is the charge on its faces for a stretch in the plane, is up to 0.68 C/m² in size, with the film's normal along (x, y, z) = (−0.48, 0.87, 0.12). With that normal, e₃₁,f is −0.68 C/m² for a stretch along (x, y, z) = (0.86, 0.44, 0.27), against −0.13 for one across that. Of the −0.68, −0.28 comes from the electrons with the atoms held, and −0.40 from the atoms' shifts, to which the vibration at 346 cm⁻¹ (82% O, by kinetic energy) gives −0.22. The harvesting figure e₃₁,f²/ε is up to 3.1 GPa, with the normal along (x, y, z) = (−0.47, 0.87, 0.14), where the film's relative permittivity is 16.6.", "In size, the largest longitudinal d is 5.0 pC/N, along (x, y, z) = (0.43, 0.74, 0.52). The largest voltage coefficient g of a plate with electrodes on its faces, which is d over the free crystal's permittivity, both along its normal, is 38.4 mV m/N, along (x, y, z) = (0.43, 0.73, 0.53). The largest shear coefficient of any cut is 8.3 pC/N in size, with the field along (x, y, z) = (0.00, 0.98, 0.21), and the shear in a plane that contains the field. The hydrostatic coefficient, which is the polarisation that an equal pressure on all sides gives, is 2.4 pC/N in size.", "For comparison, the crystal was relaxed again and calculated wholly in PBEsol, with a U of 4.38 eV on Mo. Its volume there is 1.4% smaller. Its gap on the k-mesh is then 1.82 eV. That gives a largest longitudinal e of 0.84 C/m² and d of 5.4 pC/N. That relaxation, and any run in PBEsol with phonons or Berry phases, count in this record's times, but not in its values."]}, "run_times": {"this_property": ["r²SCAN+U finite-difference Γ-point phonons with their ground state (20 atoms, 60 k-points, spin-polarised): 25 min on 16 vCPUs (Intel Xeon).", "r²SCAN+U single point with Berry-phase polarisation, 74 runs (20 atoms, spin-polarised): from 26 s (120 k-points) to 95 s (180 k-points) on 16 vCPUs, summing to 69 min.", "HSE06 single point (20 atoms, 18 k-points, spin-polarised): 5.3 min on 16 vCPUs (Intel Xeon).", "HSE06 DFPT permittivity and Born charges with their ground state (20 atoms, 18 k-points, further k-points of its own for the field's response, spin-polarised): 4.6 min on 32 vCPUs (Intel Xeon).", "PBEsol+U single point, 4 runs (20 atoms, spin-polarised): from 29 s (24 k-points, light settings) to 58 s (36 k-points) on 4 vCPUs (Intel Xeon), summing to 2.7 min.", "PBEsol+U single point (20 atoms, 168 k-points, spin-polarised): 56 s on 16 vCPUs (Intel Xeon).", "PBEsol+U search for the lowest filling of the orbitals, 2 runs (20 atoms, 12 k-points, spin-polarised, light settings): 21 to 98 s each on 4 vCPUs (Intel Xeon).", "PBEsol+U relaxation (20 atoms, 36 k-points, spin-polarised, 9 steps): 44 s on 16 vCPUs (Intel Xeon).", "PBEsol+U single point with band energies, 2 runs (20 atoms, 168 k-points, spin-polarised): 29 s (bands at 15 k-points) and 99 s (bands at 145 k-points) on 16 vCPUs (Intel Xeon).", "PBEsol+U DFPT Γ-point phonons, permittivity and Born charges with their ground state (20 atoms, 64 k-points, further k-points of its own for the field's response, spin-polarised): 3.0 min on 16 vCPUs (Intel Xeon).", "PBEsol+U single point with Berry-phase polarisation, 13 runs (20 atoms, 180 k-points, spin-polarised): 27 to 62 s each on 16 vCPUs (Intel Xeon), summing to 8.7 min.", "Together these used 33 vCPU-hours."]}}